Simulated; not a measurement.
{"material": "amorphous SiO₂/largely crystalline HfO₂ with an oxide layer of 50% Dy and 50% Li", "family": "dipole layers between amorphous silica and largely crystalline hafnia", "design": {"dopant": "Li", "codopant": "Dy", "share": 50}, "added_cations_1e14_per_cm2": {"Dy": 3.63, "Li": 3.63}, "method": "Learned potentials made this structure. NEP89 quenched the two films, and PET-MAD relaxed them, and then, with every mass set to 25 u, melted the middle of the stack at 5000 K, held it at 3200 K for 4.5 ps, cooled it to 1400 K in 9 ps and then to 100 K, and relaxed it. r²SCAN in our DFT code at 500 eV (PAW, Γ point, dipole correction) then relaxed it for up to 12 steps, towards 0.12 eV/Å. Atoms tagged 0 stayed where the potentials put them, and those tagged 2 moved as one body. The undoped stacks' and crystalline oxides' values were calculated beforehand in our DFT code, with the same PAW files. A threshold shift is the vacuum step of a blank, which is the same stack with a layer of HfO₂, less this stack's. The learned potential is poor for open 4f shells, so it melted Y in place of Dy, and only the DFT relaxation tells the two apart. There Dy is trivalent, with its 4f electrons held in the core, so their levels are left out of the gap.", "check_against_measurements": "This method missed its check: for six elements, differences between mean shifts were 0.32 V off, where 0.25 was allowed and predicting no change gives 0.44. That supports a large change's direction, and not its size. The other quantities are unchecked. Measured with Dy alone, in other stacks: about −0.25 V from a 1 nm cap, of which an unknown share reached the interface (Van Elshocht et al., Journal of Vacuum Science and Technology B 27, 209, 2009). No measured shift was compared for Li.", "limits": "There is no silicon channel, gate metal or fixed charge, and the layer was put at the interface by hand. The potentials have no explicit long-range electrostatics. PET-MAD's energies favour large dipoles more than r²SCAN's do, so it probably exaggerates differences between layers. The slab's free faces can set its gap. The melt's height is fixed by an assumed volume for each oxide, which the added thickness mostly repeats.", "note": "This is one small glass. Its step scatters from glass to glass by 0.6 to 1.2 V, depending on the layer, so only the mean of many is a prediction. A state's shares are as our DFT code divides it among the atoms, and another division would give other shares.", "caution": "Some of these results are doubtful; see the notes after them.", "zero_of_the_shifts": "The blank only adds HfO₂ to HfO₂, which should shift nothing, yet its vacuum step lies 0.26 ± 0.05 V from that of the stack with no layer, for an unknown cause. So the zero of these shifts is unsure by about that much, and those from the blank were mostly more negative than the measured ones.", "threshold_shift_of_all_cells_V": {"mean": -0.614, "standard_error": 0.071, "cells": 128, "mean_from_the_stack_with_no_layer": -0.349}, "r2SCAN": {"vacuum_step_hafnia_less_silica_eV": -2.8, "slab_gap_eV": 1.681, "highest_filled_state_shares": {"O": 0.92, "Si": 0.04, "Hf": 0.0, "Li": 0.04, "Dy": 0.0}, "lowest_empty_state_shares": {"O": 0.43, "Si": 0.0, "Hf": 0.56, "Li": 0.0, "Dy": 0.0}, "threshold_shift_V": 1.51, "largest_force_left_eV_per_angstrom": 0.108, "dopants": {"Dy": {"effective_coordination_number": 5.87, "oxygen_bond_angstrom": 2.288, "share_of_its_oxygens_on_Si": 0.42, "share_of_its_oxygens_on_Hf": 0.79}, "Li": {"effective_coordination_number": 2.75, "oxygen_bond_angstrom": 1.887, "share_of_its_oxygens_on_Si": 0.5, "share_of_its_oxygens_on_Hf": 0.6}}, "Si_O_Si_bridges": 40, "oxygens_on_one_Si": 16, "O_O_bonds": 0}, "structure_from_the_learned_potentials": {"cell_angstrom": [10.5, 10.5, 28.0], "elements": "O Si O Si O O O Si Si Si Si O O O O O O O Si O O O O O O O O Si Si O O O Si Si Si Si O O O O O Si O Si Si O O Si O O O Si Si Si O O Si O O O O O O O O O O Si Si O O Si O O O Hf Hf O O O O Hf Hf O O Hf O O O Hf Hf O Hf O O O O O O Hf Hf Hf O Hf Hf O O O O O O O O O Hf Hf Hf O O O O Hf Hf O O O Hf O O Hf O Hf Hf O Hf O O O O Hf O O O O Li Dy Dy Li O O O O Dy O Li O O Dy O Li", "tags": "0001110010001000011100110010001011000011000011100001111111001111101111101221112211222212211111211122221112111111111222212222221111212121221222221111111111111111", "positions_angstrom": [[5.39, 8.342, 5.726], [2.246, 3.444, 5.81], [2.34, 6.485, 7.794], [2.621, 8.379, 11.437], [9.318, 4.763, 11.129], [4.901, 1.372, 14.44], [1.194, 2.421, 5.092], [0.856, 8.887, 6.308], [8.739, 3.812, 12.416], [4.861, 2.137, 6.424], [2.404, 6.354, 6.165], [0.125, 1.775, 7.417], [8.999, 8.494, 12.872], [1.341, 10.381, 5.871], [5.27, 7.155, 8.041], [6.27, 3.005, 6.436], [5.158, 4.375, 8.285], [10.456, 4.692, 16.301], [2.316, 3.027, 10.904], [9.865, 2.105, 16.439], [3.773, 2.955, 5.517], [7.704, 4.504, 8.32], [5.752, 9.228, 12.91], [2.398, 2.325, 12.358], [3.962, 6.274, 5.796], [1.108, 8.76, 7.906], [2.542, 8.15, 9.865], [6.443, 4.4, 7.289], [5.823, 9.786, 6.34], [7.312, 9.922, 5.751], [7.713, 0.387, 10.199], [1.628, 7.661, 5.57], [9.242, 3.66, 16.512], [6.878, 1.584, 10.845], [0.986, 2.712, 8.397], [5.941, 8.342, 8.897], [6.418, 5.698, 6.297], [5.719, 9.681, 7.968], [3.41, 9.777, 11.698], [7.702, 7.136, 14.8], [4.353, 1.982, 7.975], [0.433, 1.247, 5.914], [5.031, 0.62, 5.866], [8.786, 10.09, 6.303], [8.433, 8.548, 14.435], [5.314, 8.737, 10.335], [3.76, 4.747, 12.922], [1.553, 7.498, 8.807], [9.752, 8.802, 6.04], [9.444, 0.815, 5.452], [1.853, 4.984, 5.475], [3.578, 6.266, 13.404], [0.2, 4.988, 10.221], [10.163, 9.294, 12.013], [1.934, 8.623, 16.597], [9.73, 9.394, 10.433], [5.055, 9.762, 11.574], [6.25, 2.638, 9.801], [0.121, 3.906, 9.044], [8.699, 10.322, 7.919], [7.567, 8.339, 9.202], [7.507, 4.662, 13.104], [7.826, 4.368, 16.012], [0.473, 6.512, 9.639], [1.622, 2.06, 9.758], [2.088, 3.343, 7.409], [3.801, 3.3, 10.321], [8.463, 9.7, 9.406], [4.822, 3.051, 9.109], [7.908, 2.526, 11.708], [5.562, 0.829, 11.457], [5.295, 6.881, 6.44], [7.263, 1.464, 16.678], [7.826, 0.495, 22.904], [7.498, 9.245, 21.09], [5.496, 9.23, 18.535], [6.62, 5.411, 14.663], [2.347, 6.701, 14.401], [10.267, 0.5, 22.853], [4.97, 9.251, 20.894], [4.938, 6.59, 14.308], [0.185, 2.184, 18.556], [1.136, 3.995, 21.379], [2.575, 3.993, 22.906], [5.017, 7.499, 22.852], [8.972, 5.745, 22.479], [10.394, 9.727, 17.765], [7.826, 3.995, 22.908], [2.249, 2.245, 21.091], [3.63, 3.884, 16.795], [8.727, 0.072, 16.632], [3.749, 10.447, 18.58], [5.316, 9.973, 14.692], [2.732, 5.692, 17.321], [2.576, 0.494, 22.905], [0.847, 3.917, 19.309], [8.887, 3.674, 18.151], [8.911, 1.1, 18.706], [7.498, 2.246, 21.092], [3.721, 5.744, 22.48], [3.722, 9.243, 22.479], [6.386, 3.996, 21.38], [0.191, 10.484, 12.941], [4.299, 5.97, 18.927], [9.326, 8.703, 18.994], [2.248, 9.245, 21.091], [5.095, 3.956, 15.189], [6.223, 0.532, 19.309], [9.729, 8.999, 15.352], [3.699, 4.08, 19.04], [2.218, 2.442, 17.653], [5.309, 9.047, 16.576], [6.524, 3.979, 19.298], [7.498, 9.832, 14.938], [7.154, 2.148, 18.54], [1.135, 0.495, 21.38], [8.972, 2.245, 22.481], [10.267, 4.0, 22.85], [10.221, 2.252, 20.895], [7.735, 9.304, 17.897], [7.827, 7.495, 22.905], [1.136, 7.495, 21.377], [8.972, 9.245, 22.48], [2.576, 7.493, 22.903], [10.22, 9.254, 20.894], [10.22, 5.754, 20.894], [2.014, 9.287, 18.411], [6.192, 7.347, 19.244], [0.974, 7.731, 19.261], [3.766, 2.955, 13.778], [2.248, 5.743, 21.091], [3.586, 1.952, 19.017], [6.386, 7.495, 21.379], [3.485, 9.242, 14.602], [6.385, 0.494, 21.379], [9.925, 3.374, 13.369], [7.499, 5.744, 21.093], [10.267, 7.5, 22.85], [4.94, 2.414, 17.591], [3.721, 2.244, 22.481], [4.971, 2.25, 20.897], [5.016, 3.999, 22.852], [5.017, 0.496, 22.851], [4.97, 5.753, 20.896], [0.482, 1.814, 12.974], [7.423, 5.59, 18.175], [3.749, 7.45, 16.131], [7.712, 4.184, 9.96], [1.351, 0.651, 19.312], [5.335, 5.712, 17.232], [3.467, 7.184, 12.084], [1.491, 4.444, 11.073], [0.604, 5.726, 18.175], [3.703, 7.903, 18.558], [0.769, 4.205, 14.616], [2.505, 3.366, 15.168], [9.155, 6.857, 18.34], [1.358, 8.873, 14.468], [1.093, 8.352, 12.085], [5.882, 2.312, 15.81]]}, "structure_after_r2SCAN": {"cell_angstrom": [10.5, 10.5, 28.0], "elements": "O Si O Si O O O Si Si Si Si O O O O O O O Si O O O O O O O O Si Si O O O Si Si Si Si O O O O O Si O Si Si O O Si O O O Si Si Si O O Si O O O O O O O O O O Si Si O O Si O O O Hf Hf O O O O Hf Hf O O Hf O O O Hf Hf O Hf O O O O O O Hf Hf Hf O Hf Hf O O O O O O O O O Hf Hf Hf O O O O Hf Hf O O O Hf O O Hf O Hf Hf O Hf O O O O Hf O O O O Li Dy Dy Li O O O O Dy O Li O O Dy O Li", "tags": "0001110010001000011100110010001011000011000011100001111111001111101111101221112211222212211111211122221112111111111222212222221111212121221222221111111111111111", "positions_angstrom": [[5.39, 8.342, 5.726], [2.246, 3.444, 5.81], [2.34, 6.485, 7.794], [2.672, 8.314, 11.409], [9.36, 4.723, 11.147], [4.945, 1.255, 14.404], [1.194, 2.421, 5.092], [0.856, 8.887, 6.308], [8.775, 3.746, 12.393], [4.861, 2.137, 6.424], [2.404, 6.354, 6.165], [0.125, 1.775, 7.417], [9.066, 8.346, 12.845], [1.341, 10.381, 5.871], [5.27, 7.155, 8.041], [6.27, 3.005, 6.436], [5.158, 4.375, 8.285], [10.546, 4.539, 16.235], [2.333, 3.004, 10.885], [9.948, 1.945, 16.354], [3.773, 2.955, 5.517], [7.704, 4.504, 8.32], [5.809, 9.166, 12.887], [2.401, 2.266, 12.325], [3.962, 6.274, 5.796], [1.108, 8.76, 7.906], [2.572, 8.155, 9.835], [6.443, 4.4, 7.289], [5.823, 9.786, 6.34], [7.312, 9.922, 5.751], [7.721, 0.328, 10.217], [1.628, 7.661, 5.57], [9.33, 3.502, 16.431], [6.886, 1.537, 10.827], [0.986, 2.712, 8.397], [5.941, 8.342, 8.897], [6.418, 5.698, 6.297], [5.719, 9.681, 7.968], [3.436, 9.712, 11.744], [7.784, 6.994, 14.804], [4.353, 1.982, 7.975], [0.433, 1.247, 5.914], [5.031, 0.62, 5.866], [8.786, 10.09, 6.303], [8.515, 8.394, 14.406], [5.318, 8.73, 10.332], [3.821, 4.644, 12.865], [1.553, 7.498, 8.807], [9.752, 8.802, 6.04], [9.444, 0.815, 5.452], [1.853, 4.984, 5.475], [3.647, 6.17, 13.326], [0.229, 4.979, 10.223], [10.205, 9.184, 11.984], [2.02, 8.458, 16.549], [9.747, 9.334, 10.418], [5.078, 9.732, 11.581], [6.258, 2.587, 9.787], [0.121, 3.906, 9.044], [8.699, 10.322, 7.919], [7.567, 8.318, 9.191], [7.538, 4.574, 13.091], [7.901, 4.205, 15.957], [0.493, 6.511, 9.664], [1.62, 2.047, 9.75], [2.088, 3.343, 7.409], [3.824, 3.27, 10.323], [8.476, 9.666, 9.393], [4.84, 3.042, 9.098], [7.936, 2.482, 11.669], [5.57, 0.807, 11.48], [5.295, 6.881, 6.44], [7.334, 1.291, 16.601], [7.927, 0.318, 22.829], [7.599, 9.068, 21.015], [5.604, 9.062, 18.472], [6.664, 5.296, 14.647], [2.421, 6.607, 14.329], [10.368, 0.323, 22.778], [5.07, 9.074, 20.819], [5.002, 6.483, 14.239], [0.29, 2.016, 18.474], [1.236, 3.818, 21.304], [2.676, 3.817, 22.831], [5.117, 7.322, 22.777], [9.073, 5.568, 22.404], [10.483, 9.566, 17.721], [7.927, 3.818, 22.833], [2.35, 2.068, 21.016], [3.691, 3.704, 16.712], [8.819, -0.09, 16.562], [3.851, 10.274, 18.513], [5.393, 9.872, 14.675], [2.847, 5.523, 17.248], [2.677, 0.317, 22.83], [0.944, 3.742, 19.231], [8.986, 3.516, 18.073], [9.004, 0.949, 18.623], [7.599, 2.069, 21.017], [3.821, 5.567, 22.405], [3.822, 9.066, 22.404], [6.486, 3.819, 21.306], [0.221, 10.368, 12.929], [4.437, 5.794, 18.831], [9.418, 8.525, 18.925], [2.349, 9.068, 21.016], [5.149, 3.825, 15.125], [6.317, 0.376, 19.235], [9.814, 8.831, 15.326], [3.794, 3.913, 18.957], [2.319, 2.243, 17.579], [5.41, 8.882, 16.532], [6.62, 3.823, 19.221], [7.586, 9.684, 14.893], [7.256, 1.987, 18.454], [1.236, 0.318, 21.305], [9.073, 2.068, 22.406], [10.368, 3.823, 22.774], [10.322, 2.075, 20.82], [7.837, 9.146, 17.853], [7.928, 7.318, 22.83], [1.237, 7.318, 21.302], [9.072, 9.068, 22.405], [2.677, 7.316, 22.828], [10.321, 9.077, 20.819], [10.32, 5.577, 20.819], [2.114, 9.114, 18.355], [6.31, 7.164, 19.175], [1.081, 7.551, 19.201], [3.829, 2.836, 13.694], [2.349, 5.567, 21.016], [3.71, 1.779, 18.935], [6.486, 7.318, 21.304], [3.574, 9.127, 14.606], [6.486, 0.317, 21.304], [9.94, 3.265, 13.355], [7.6, 5.567, 21.018], [10.368, 7.323, 22.775], [5.026, 2.248, 17.507], [3.822, 2.067, 22.406], [5.072, 2.074, 20.822], [5.117, 3.822, 22.777], [5.118, 0.32, 22.776], [5.07, 5.577, 20.821], [0.503, 1.699, 12.915], [7.542, 5.423, 18.091], [3.839, 7.309, 16.069], [7.796, 4.064, 9.919], [1.445, 0.48, 19.247], [5.474, 5.59, 17.132], [3.527, 7.098, 12.012], [1.521, 4.424, 11.067], [0.716, 5.562, 18.103], [3.801, 7.722, 18.496], [0.836, 4.08, 14.518], [2.569, 3.214, 15.089], [9.274, 6.689, 18.259], [1.448, 8.747, 14.412], [1.145, 8.255, 12.053], [5.984, 2.197, 15.716]]}, "notes_on_the_results": {"known_limit": "Where our DFT code holds a lanthanide's 4f shell in the core, it uses pslibrary's PAW files with an added f projector. That projector was set by agreement with VASP, so a repeat in VASP isn't wholly independent. "}, "run_times": ["melt and quench of 2 cells with the learned potential PET-MAD, 64 runs (160 atoms): 2,082 to 7,195 s each on 4 vCPUs (AMD EPYC, Intel Xeon).", "r²SCAN relaxation in our DFT code, 128 runs (160 atoms): 103 to 866 s each on 16 vCPUs (AMD EPYC, Intel Xeon).", "HSE06 single point in our DFT code, 4 runs (160 atoms): 633 to 886 s each on 16 vCPUs (AMD EPYC, Intel Xeon)."]}